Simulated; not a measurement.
{"formula": "LaNi4Au8", "space_group": "I4/mmm", "property": "magnetic ground state among collinear orders", "method": {"name": "r²SCAN", "program": "dft", "known_error": "On metals of V to Ni other than oxides and halides in our tests, it told rightly whether a magnet has a net moment or is an antiferromagnet in 82 of 96, made strong magnets' net moments 14% too large on average, and gave moments to 13 of 22 that have no magnetic order. Its competing phases and elements may have used any of our builds. Put on one zero, their energies agreed within 0.13 meV per atom in nine of ten, but about one magnetic run in fifty ended in another state."}, "notes": ["The moments are spins alone, and a site's is that within a sphere whose radius is about 0.4 of its atom's shortest bond.", "The values with spin–orbit coupling rest on a further run, with no atom moved and the spins started along c. All the others leave it out.", "Plain r²SCAN's moments in the antiferromagnetic metals that we tested were about right where the measured ones are large, but 1 to 2 μB too high where those are about 2 μB or less. Plain r²SCAN also gives moments, small or large, to many metals that have no magnetic order."], "caution": "Some of these results are doubtful; see the notes after them.", "values": {"magnetic_order": "antiferromagnetic", "kind_of_order_is_decided_in_this_method": false, "net_moment_μB_per_formula_unit": 0.0, "site_moments_μB": {"Ni": [0.55, -0.55, 0.31, -0.31]}, "with_spin_orbit": {"sizes_of_spin_moments_μB": {"Ni": {"from": 0.3, "to": 0.54}}}, "without_it_on_the_same_k_points": {"sizes_of_spin_moments_μB": {"Ni": {"from": 0.33, "to": 0.56}}}, "list_of_orders": [{"order": "the ground state's order (spins opposed in half of the Ni–Ni pairs at 2.63 Å and half at 4.53 Å)", "energy_meV_per_magnetic_atom": -3.7}, {"order": "spins opposed in none of the Ni–Ni pairs at 2.63 Å and half at 4.53 Å (0.6 μB on Ni)", "energy_meV_per_magnetic_atom": -2.0}, {"order": "spins opposed in none of the Ni–Ni pairs at 2.63 Å and all at 4.53 Å", "energy_meV_per_magnetic_atom": -0.4}, {"order": "spins opposed in all of the Ni–Ni pairs at 2.63 Å and none at 4.53 Å", "energy_meV_per_magnetic_atom": -0.3}, {"order": "parallel spins", "energy_meV_per_magnetic_atom": 0}]}, "structure": {"cell": {"a": 9.049, "c": 5.277}, "sites": [["La", "2a", 0, 0, 0], ["Ni", "8f", 0.25, 0.25, 0.25], ["Au", "8i", 0.3368, 0, 0], ["Au", "8j", 0.2781, 0.5, 0]], "relaxed_in": "r²SCAN", "starting_structure": "a calculated one from the Alexandria database"}, "ground_state": {"method": "r²SCAN", "program": "dft", "energy_above_hull_meV_per_atom": 42}, "notes_on_the_results": {"notes": ["By their coarse meshes of k-points, the list's energies can be several meV off.", "The magnetic order is undecided, since the lowest states are too close to rank with confidence. One of them has a net moment of 2.4 μB per formula unit, and the values are for another. Spins are opposed in half of the Ni–Ni pairs at 2.64 Å. DFT often gives a metal weak moments that the real one lacks, so this one's may not be real.", "This is the lowest state found from ten collinear starts. The list's distances and energies, per Ni, are from rougher runs with fewer k-points, on the structure relaxed from parallel spins. With the two compared states relaxed and with the full k-points, this state lies 2.3 meV per Ni below parallel spins. The list leaves out the state without moments, which lies at +3.5.", "In its magnetic order, a distortion shifts atoms by up to 0.01 Å, which is averaged out in the structure that is given."]}}